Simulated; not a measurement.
{"formula": "MgAg", "space_group": "Pm-3m", "property": "the elastic constants, and the bulk, shear and Young's moduli", "method": {"name": "small strains, starting from the crystal as relaxed in BEEF-vdW", "program": "VASP 6.6.1", "run_in": "BEEF-vdW", "as_run": ["VASP strained the relaxed crystal, in BEEF-vdW."], "in_general": "The cell is strained slightly along each independent direction, its atoms are relaxed, and the elastic constants are read from the stresses, in the ground state's own method and magnetic order. The moduli are Hill's means for a dense polycrystal at 0 K. They say how a perfect crystal gives at first, and nothing of when it yields or breaks. Our DFT code, VASP or ABINIT gives the forces and stresses, and our own scripts fit the constants to them. Outside our DFT code they also relax the atoms, and they correct VASP's stress for its cutoff."}, "notes": ["VASP strained the relaxed crystal, in BEEF-vdW."], "caution": "Some of these results are doubtful; see the notes after them.", "structure": {"cell": {"a": 3.371}, "sites": [["Mg", "1a", 0, 0, 0], ["Ag", "1b", 0.5, 0.5, 0.5]], "relaxed_in": "BEEF-vdW", "starting_structure": "a measured one from the Crystallography Open Database"}, "values": {"bulk_modulus_in_GPa": 59, "shear_modulus_in_GPa": 26, "Young's_modulus_in_GPa": 69}, "notes_on_the_results": {"notes": ["Elastic constants in GPa (atoms relaxed under strains of about 2%): C₁₁ = 75.0, C₁₂ = 50.5, C₄₄ = 43.4.", "A polycrystal, by Hill's mean: bulk modulus 58.6 GPa, shear modulus 26.2 GPa, Young's modulus 68.5 GPa, Poisson's ratio 0.31. The crystal is so anisotropic that the mean is only a rough guide, since Reuss's and Voigt's bounds put the shear modulus between 21.5 and 31.0 GPa."]}, "run_times": {"this_calculation": ["The learned potential PET-OMat, finite-difference Hessian to precondition DFT's relaxation, 2 runs (2 atoms): 1 s each on 4 vCPUs (Intel Xeon).", "VASP, BEEF-vdW relaxation in a fixed cell for the elastic constants, 2 runs (2 atoms, 24×24×24 k-mesh, 1 step): 2.5 to 3.0 min each on 16 vCPUs.", "Together these used 87 vCPU-minutes."]}}